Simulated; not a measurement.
{"formula": "Na2CdGe2S6", "space_group": "Cc", "property": "the gap in a hybrid made for molecules, with unscreened exchange at long range", "method": {"name": "a long-range corrected hybrid, starting from the crystal as relaxed in r²SCAN", "program": "dft", "settings": {"hybrid": "CAM-B3LYP"}, "run_in": "CAM-B3LYP", "as_run": ["The DFT code calculated the crystal as relaxed in r²SCAN, with no atom moved, in CAM-B3LYP, which has 19% exact exchange at short range and 65% at long range, with parameters fitted to molecules."], "in_general": "CAM-B3LYP (Yanai et al., 2004) and LC-ωPBE (Vydrov and Scuseria, 2006) lack a crystal's screening. Spin–orbit coupling and zero-point motion are left out. Allowing for those, in our tests CAM-B3LYP's gaps were 1 to 3 eV too wide in semiconductors and main-group oxides, and LC-ωPBE's 4 to 5, reaching 5 and 7 with partly filled d shells. CAM-B3LYP was within about 1 eV in alkali halides and alkaline-earth fluorides. The DFT code gives the levels and the moments. Our own scripts find the band edges, taking levels between the k-mesh's points from a like hybrid of shorter range."}, "notes": ["The DFT code calculated the crystal as relaxed in r²SCAN, with no atom moved, in CAM-B3LYP, which has 19% exact exchange at short range and 65% at long range, with parameters fitted to molecules."], "structure": {"cell": {"a": 7.338, "b": 12.692, "c": 11.657, "beta": 98.74}, "sites": [["Na", "4a", 0, 0.0091, 0], ["Na", "4a", 0.109, 0.3001, 0.6366], ["Cd", "4a", 0.1693, 0.2503, 0.2895], ["Ge", "4a", 0.0419, 0.6385, 0.512], ["Ge", "4a", 0.3565, 0.0234, 0.7637], ["S", "4a", 0.0962, 0.0553, 0.2746], ["S", "4a", 0.1125, 0.4327, 0.8468], ["S", "4a", 0.304, 0.3417, 0.1265], ["S", "4a", 0.3497, 0.1864, 0.8159], ["S", "4a", 0.3707, 0.2804, 0.485], ["S", "4a", 0.3908, -0.0012, 0.575]], "relaxed_in": "r²SCAN", "starting_structure": "a measured one from the Crystallography Open Database"}, "values": {"band_gap_by_CAM-B3LYP_in_eV": 6.14}, "notes_on_the_results": {"notes": ["Band gap (CAM-B3LYP): 6.14 eV, direct, at Γ. r²SCAN's own gap is 2.80 eV, and direct."]}, "run_times": {"this_calculation": ["CAM-B3LYP single point (22 atoms, 18 k-points): 4.3 min on 16 vCPUs (AMD EPYC).", "The DFT code, double-range-separated hybrid single point with band energies (22 atoms, 18 k-points, bands at 5 k-points): 3.5 min on 16 vCPUs (AMD EPYC).", "Together these used 2.1 vCPU-hours."]}}